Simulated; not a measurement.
{"formula": "SrCuSeF", "space_group": "P4/nmm", "property": "band gap under pressure", "method": {"name": "r²SCAN, from cells of slightly less and more volume with the shape and atoms relaxed, at 0 K", "program": "dft", "known_error": "In our tests of r²SCAN on nine mostly stiff crystals without moments, the gap's dE/d ln V was on average 1.0 eV from the measured one and its dE/dP 7 meV per GPa, though a soft crystal's error per GPa can be many times that."}, "notes": ["The remaining notes are on the crystal's structure and ground state.", "r²SCAN puts Cu's and Ag's filled d levels too high, so such a compound's gap is typically 0.6 to 1.1 eV too narrow, and can close."], "structure": {"origin_choice": 2, "cell": {"a": 4.05, "c": 8.846}, "sites": [["Sr", "2c", 0.25, 0.25, 0.3392], ["Cu", "2a", 0.75, 0.25, 0], ["Se", "2c", 0.25, 0.25, 0.8318], ["F", "2b", 0.75, 0.25, 0.5]], "relaxed_in": "r²SCAN", "starting_structure": "a calculated one from the Materials Project"}, "values": {"gap_slope_with_pressure_meV_per_GPa": 77.7, "gap_slope_with_log_volume_eV": -5.13, "least_direct_gap_slope_with_log_volume_eV": -5.13, "hydrostatic_bulk_modulus_GPa": 66.0}, "ground_state": {"method": "r²SCAN", "program": "dft", "energy_above_hull_meV_per_atom": 0, "band_gap_eV": 1.75, "magnetic_order": "none"}, "notes_on_the_results": {"notes": ["With 2% less and more volume (steps of 0.02 in ln V), and the shape and atoms relaxed, the pressure changes by +1.38 and −1.26 GPa, which is a bulk modulus of 66.0 GPa. Each 1% of volume changes a by 0.27% and c by 0.45%.", "The r²SCAN gap changes by +103 meV when squeezed and by −102 meV when stretched, so dE/d ln V is −5.13 eV and dE/dP is 77.7 meV per GPa.", "The gap stays direct, so the least direct gap has nearly the same slope."]}, "run_times": {"this_property": ["r²SCAN relaxation in a fixed cell, 5 runs (8 atoms, 294 k-points): from 14 s (1 step) to 23 s (3 steps) on 4 vCPUs (AMD EPYC), summing to 92 s.", "r²SCAN single point with band energies, 3 runs (8 atoms, 64 k-points, bands at 24 k-points): 7 to 9 s each on 4 vCPUs (AMD EPYC), summing to 24 s.", "Together these used 7.7 vCPU-minutes."]}}